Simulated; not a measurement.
{"material": "amorphous Al₀.₉Ga₀.₁O₁.₅ on InGaP₂", "family": "amorphous insulators on silicon, germanium and other cubic channels", "design": {"channel": "InGaP2", "host": "Al", "guest": "Ga", "share": 0.1, "nitrogen": 0}, "what": "one periodic stack of amorphous Al₀.₉Ga₀.₁O₁.₅ and InGaP₂(001), with two interfaces", "formula": "Al56Ga30In24O105P40", "method": "A stack is periodic, with two abrupt interfaces on InGaP₂(001), and has no native oxide, interlayer, hydrogen or fixed charge. Both of the channel's faces end in Ga and In. The insulator has just enough extra anions to take the electrons of the faces' cut bonds. The channel is an unstrained, ordered cell of eight atoms, and not a random alloy. The insulator was melted and quenched between the faces by the learned potential PET-MAD, with every mass set to 25 u, under restraints that keep the channel whole, its back bonds free of anions, the anions apart and the film unpolarised. Then r²SCAN relaxed it for up to about eight steps at one k-point, with the channel's inner planes held, and lined up the two sides by the potentials at their atoms. The insulator's edges are medians over 6 cells of the glass alone, which PET-MAD quenched and r²SCAN relaxed. They are from PBE0 with 1/ε∞ of exact exchange, in one snapshot of PET-MAD's zero-point and 300 K vibrations. The channel's edges are HSE06's at r²SCAN's lattice, with the valence edge raised as spin–orbit coupling raises r²SCAN's. The code is our DFT code, but for the channel's lattice and spin–orbit shift and the glass's ε∞, which are VASP's.", "check_against_measurements": {"summary": "This method failed its check, against internal photoemission from one group on 12 channels and photoemission from seven groups on silicon. Between channels, a change in the insulator's conduction edge over the channel's valence edge was 0.68 eV off (root mean square), where 0.5 was allowed and predicting no change gives 0.70. A change of insulator was 0.69 eV off for electrons, against 0.64, and 0.87 for holes, against 0.92. Without silica, both were about twice as far off as predicting no change. Against internal photoemission, the conduction edges of insulators other than silica lay 0.5 eV too low on silicon, on average, and 0.5 eV too high on germanium. Barriers for holes were 0.7 eV too high on average, and Al₂O₃'s and HfO₂'s on silicon 0.9 to 2.3 eV too high. Nine of the alloy channels weren't compared, SiGe among them. The channel's gap, which the barrier for electrons subtracts, is unchecked, as are the density, the permittivity and the bonds.", "properties": {}}, "caveats": ["The potential feels no long-range field, and it sets where the ions near the interface end up, and so the interface's dipole. Melting eight pairs again in r²SCAN moved their mean barriers by up to 0.7 eV, and the standard errors leave that out.", "A stack has a gap if r²SCAN gives it over 0.3 eV at its one k-point. The others are averaged in, and the mean is unsound if they are the majority.", "By our own rule, a cell is partly crystallised if its cations' strongest Bragg peak is over half a perfect crystal's. Glassy ones have 0.15 to 0.4 of it, and some lie between.", "The hybrid's gaps of these glasses can miss those of real films by about 2 eV either way. Silica's is 9.9 eV against a measured 8.9 (Afanas'ev and Stesmans, 2000)."], "this_stack": {"electron_barrier_ev": 1.395, "hole_barrier_ev": 3.661, "r2scan_gap_at_one_k_point_ev": 1.764}, "mean_of_all_stacks": {"electron_barrier_ev": 1.693, "hole_barrier_ev": 3.363, "percent_with_a_gap": 100.0}, "partly_crystallised": false, "strongest_bragg_peak_of_the_cations": 0.163, "mean_atom_of_the_channel_faces": {"bonds_to_insulator_anions": 2.312, "bonds_to_insulator_cations": 0.375, "bonds_along_the_face": 0.0, "share_with_under_four_bonds": 0.0}, "largest_force_left_ev_angstrom": 0.716, "quench_ps": 13.8, "structure_from_learned_potential": {"lattice_angstrom": [[11.355, 0.0, 0.0], [0.0, 11.355, 0.0], [0.0, 0.0, 32.136]], "sites_fractional": [["Ga", 0.0028, 0.0107, 0.428], ["In", 0.2487, 0.2221, 0.4537], ["Ga", 0.0161, 0.4961, 0.4294], ["In", 0.2112, 0.7287, 0.4446], ["Ga", 0.5532, 0.0295, 0.4365], ["In", 0.7542, 0.278, 0.4485], ["Ga", 0.5222, 0.5305, 0.4335], ["In", 0.7453, 0.7429, 0.4567], ["P", 0.1347, 0.3579, 0.3974], ["P", 0.4027, 0.1362, 0.4016], ["P", 0.1132, 0.8645, 0.3921], ["P", 0.3775, 0.6388, 0.3981], ["P", 0.6238, 0.3863, 0.3965], ["P", 0.8809, 0.1464, 0.3968], ["P", 0.6363, 0.8719, 0.3992], ["P", 0.8907, 0.6412, 0.4], ["Ga", 0.0053, 0.2527, 0.3526], ["In", 0.2595, 0.0063, 0.3574], ["Ga", 0.9975, 0.7487, 0.3505], ["In", 0.254, 0.5008, 0.3537], ["Ga", 0.5051, 0.2578, 0.3539], ["In", 0.7573, 0.0063, 0.3537], ["Ga", 0.5048, 0.7585, 0.3544], ["In", 0.7613, 0.5112, 0.3538], ["P", 0.1144, 0.125, 0.3092], ["P", 0.3856, 0.375, 0.3092], ["P", 0.1144, 0.625, 0.3092], ["P", 0.3856, 0.875, 0.3092], ["P", 0.6144, 0.125, 0.3092], ["P", 0.8856, 0.375, 0.3092], ["P", 0.6144, 0.625, 0.3092], ["P", 0.8856, 0.875, 0.3092], ["Ga", 0.0, 0.0, 0.265], ["In", 0.25, 0.25, 0.265], ["Ga", 0.0, 0.5, 0.265], ["In", 0.25, 0.75, 0.265], ["Ga", 0.5, 0.0, 0.265], ["In", 0.75, 0.25, 0.265], ["Ga", 0.5, 0.5, 0.265], ["In", 0.75, 0.75, 0.265], ["P", 0.1144, 0.375, 0.2208], ["P", 0.3856, 0.125, 0.2208], ["P", 0.1144, 0.875, 0.2208], ["P", 0.3856, 0.625, 0.2208], ["P", 0.6144, 0.375, 0.2208], ["P", 0.8856, 0.125, 0.2208], ["P", 0.6144, 0.875, 0.2208], ["P", 0.8856, 0.625, 0.2208], ["Ga", 0.0, 0.25, 0.1767], ["In", 0.25, 0.0, 0.1767], ["Ga", 0.0, 0.75, 0.1767], ["In", 0.25, 0.5, 0.1767], ["Ga", 0.5, 0.25, 0.1767], ["In", 0.75, 0.0, 0.1767], ["Ga", 0.5, 0.75, 0.1767], ["In", 0.75, 0.5, 0.1767], ["P", 0.1144, 0.125, 0.1325], ["P", 0.3856, 0.375, 0.1325], ["P", 0.1144, 0.625, 0.1325], ["P", 0.3856, 0.875, 0.1325], ["P", 0.6144, 0.125, 0.1325], ["P", 0.8856, 0.375, 0.1325], ["P", 0.6144, 0.625, 0.1325], ["P", 0.8856, 0.875, 0.1325], ["Ga", 0.9991, 0.9983, 0.0893], ["In", 0.2491, 0.2502, 0.0891], ["Ga", 0.994, 0.5106, 0.0891], ["In", 0.2495, 0.7528, 0.0859], ["Ga", 0.4939, 0.0011, 0.087], ["In", 0.7414, 0.2578, 0.0909], ["Ga", 0.4967, 0.5074, 0.0889], ["In", 0.749, 0.7503, 0.0834], ["P", 0.1205, 0.3916, 0.0493], ["P", 0.376, 0.1248, 0.041], ["P", 0.1152, 0.8842, 0.0415], ["P", 0.3792, 0.6178, 0.0429], ["P", 0.6169, 0.3896, 0.0465], ["P", 0.8643, 0.1136, 0.0525], ["P", 0.5962, 0.8756, 0.0377], ["P", 0.8837, 0.6187, 0.0384], ["Ga", 0.9806, 0.2643, 0.0262], ["In", 0.244, 0.0037, 0.9895], ["Ga", 0.0212, 0.7352, 0.9986], ["In", 0.2515, 0.485, 0.9925], ["Ga", 0.4885, 0.2718, 0.0075], ["In", 0.7066, 0.027, 0.9965], ["Ga", 0.4732, 0.7455, 0.9937], ["In", 0.7573, 0.4706, 0.9897], ["Al", 0.9863, 0.2546, 0.6391], ["Ga", 0.7473, 0.6929, 0.5507], ["O", 0.9085, 0.4001, 0.8047], ["Al", 0.0631, 0.4481, 0.8242], ["O", 0.1033, 0.3494, 0.6748], ["O", 0.3127, 0.4512, 0.641], ["Al", 0.812, 0.4299, 0.6481], ["Al", 0.6111, 0.9909, 0.6163], ["O", 0.1819, 0.9364, 0.8883], ["Al", 0.4123, 0.2773, 0.7686], ["O", 0.4129, 0.8972, 0.7375], ["O", 0.0843, 0.2899, 0.8175], ["O", 0.904, 0.5169, 0.6872], ["O", 0.9906, 0.9532, 0.7401], ["O", 0.7373, 0.6983, 0.6886], ["O", 0.121, 0.6164, 0.6527], ["O", 0.4107, 0.3841, 0.9744], ["O", 0.3265, 0.2401, 0.5857], ["Al", 0.8607, 0.014, 0.757], ["Al", 0.6248, 0.3624, 0.7124], ["Al", 0.0412, 0.4958, 0.6637], ["Al", 0.8999, 0.1972, 0.9533], ["Al", 0.1968, 0.1846, 0.8058], ["Al", 0.6042, 0.4006, 0.8611], ["Al", 0.2134, 0.814, 0.8577], ["Al", 0.2593, 0.5233, 0.7636], ["Al", 0.4992, 0.6243, 0.5121], ["O", 0.9942, 0.7165, 0.7315], ["Al", 0.5774, 0.5011, 0.5937], ["Al", 0.9451, 0.2463, 0.8009], ["O", 0.5808, 0.9999, 0.5633], ["O", 0.6157, 0.8751, 0.8588], ["O", 0.5092, 0.6019, 0.723], ["O", 0.0465, 0.1917, 0.9795], ["Al", 0.7845, 0.3139, 0.5585], ["O", 0.0972, 0.2708, 0.5955], ["O", 0.5703, 0.2497, 0.8797], ["O", 0.4543, 0.4334, 0.5672], ["Al", 0.0363, 0.4025, 0.5743], ["Al", 0.5619, 0.8842, 0.5267], ["O", 0.4943, 0.4766, 0.4871], ["O", 0.6664, 0.1246, 0.4637], ["Al", 0.6275, 0.2573, 0.9312], ["O", 0.861, 0.1801, 0.8415], ["O", 0.1739, 0.4651, 0.558], ["O", 0.4859, 0.071, 0.6421], ["Ga", 0.8573, 0.633, 0.7224], ["Ga", 0.1855, 0.1622, 0.5679], ["O", 0.6067, 0.603, 0.554], ["Ga", 0.7939, 0.2163, 0.7163], ["Al", 0.9152, 0.0301, 0.8413], ["O", 0.1468, 0.6468, 0.9765], ["Al", 0.4879, 0.1548, 0.6898], ["O", 0.4716, 0.045, 0.816], ["Al", 0.7697, 0.7857, 0.6436], ["O", 0.2246, 0.8386, 0.4993], ["Al", 0.4512, 0.3564, 0.5164], ["O", 0.5797, 0.6612, 0.4644], ["O", 0.1585, 0.0654, 0.4414], ["O", 0.7795, 0.5931, 0.7683], ["O", 0.8592, 0.2908, 0.6722], ["O", 0.3613, 0.8272, 0.8454], ["O", 0.7749, 0.6981, 0.8737], ["O", 0.3827, 0.5152, 0.7976], ["O", 0.8039, 0.5809, 0.9383], ["O", 0.0002, 0.5211, 0.8727], ["O", 0.1684, 0.8506, 0.7321], ["Al", 0.4808, 0.5001, 0.9393], ["O", 0.4525, 0.1435, 0.7429], ["O", 0.4277, 0.0406, 0.8917], ["Al", 0.6141, 0.609, 0.6829], ["Al", 0.8487, 0.5595, 0.8859], ["O", 0.7729, 0.2265, 0.9207], ["Al", 0.5164, 0.5181, 0.7703], ["O", 0.8726, 0.931, 0.8803], ["O", 0.6187, 0.4116, 0.9408], ["O", 0.7339, 0.339, 0.7502], ["O", 0.8974, 0.1682, 0.7585], ["O", 0.5074, 0.2221, 0.5212], ["Al", 0.474, 0.9247, 0.8549], ["O", 0.2006, 0.1147, 0.5163], ["O", 0.5662, 0.6505, 0.9531], ["O", 0.4738, 0.4723, 0.8811], ["O", 0.9917, 0.0953, 0.656], ["O", 0.2963, 0.3594, 0.4984], ["Al", 0.8392, 0.4734, 0.501], ["O", 0.3479, 0.2249, 0.6731], ["O", 0.6821, 0.4684, 0.68], ["Al", 0.3139, 0.7924, 0.7229], ["O", 0.769, 0.4226, 0.87], ["Al", 0.0789, 0.9946, 0.623], ["O", 0.8231, 0.6247, 0.5051], ["Al", 0.3634, 0.4335, 0.8441], ["O", 0.75, 0.1564, 0.5427], ["O", 0.6355, 0.8554, 0.6375], ["O", 0.3413, 0.8256, 0.967], ["O", 0.8088, 0.6995, 0.6016], ["O", 0.8203, 0.9478, 0.8053], ["O", 0.2443, 0.7573, 0.5865], ["O", 0.1882, 0.6868, 0.893], ["Al", 0.8531, 0.2876, 0.8807], ["Ga", 0.3061, 0.4025, 0.5878], ["O", 0.2974, 0.4755, 0.7135], ["O", 0.9205, 0.4068, 0.5408], ["O", 0.7127, 0.4141, 0.6003], ["O", 0.9837, 0.9521, 0.4809], ["O", 0.8574, 0.0463, 0.9584], ["O", 0.763, 0.0434, 0.6206], ["Ga", 0.1373, 0.9793, 0.4934], ["O", 0.7016, 0.8205, 0.5177], ["Al", 0.0284, 0.8469, 0.7002], ["Al", 0.3493, 0.1378, 0.6258], ["Al", 0.3778, 0.5687, 0.6737], ["O", 0.1132, 0.5468, 0.7841], ["O", 0.2206, 0.0571, 0.6131], ["Al", 0.8752, 0.906, 0.9356], ["O", 0.1597, 0.4111, 0.9368], ["O", 0.2615, 0.293, 0.7688], ["O", 0.229, 0.1373, 0.9377], ["O", 0.3233, 0.7176, 0.6734], ["Al", 0.2558, 0.711, 0.9433], ["O", 0.3275, 0.6158, 0.5139], ["O", 0.2133, 0.4573, 0.8547], ["Al", 0.1186, 0.7098, 0.7675], ["O", 0.6226, 0.2271, 0.6888], ["O", 0.4586, 0.7742, 0.5334], ["Al", 0.4486, 0.1635, 0.854], ["O", 0.7243, 0.3708, 0.5093], ["O", 0.4995, 0.3811, 0.742], ["O", 0.2793, 0.1694, 0.8532], ["O", 0.9855, 0.8181, 0.953], ["Al", 0.7706, 0.4524, 0.7866], ["O", 0.9871, 0.2568, 0.9078], ["O", 0.7775, 0.0493, 0.711], ["O", 0.1133, 0.8654, 0.652], ["O", 0.8647, 0.3205, 0.988], ["O", 0.4396, 0.3022, 0.8227], ["O", 0.1204, 0.8142, 0.8101], ["Al", 0.2267, 0.4998, 0.5057], ["O", 0.6224, 0.4686, 0.8095], ["Al", 0.8546, 0.0937, 0.5778], ["O", 0.8813, 0.2382, 0.5953], ["Al", 0.1488, 0.5298, 0.8987], ["Al", 0.7038, 0.7033, 0.93], ["O", 0.8897, 0.8688, 0.6678], ["O", 0.516, 0.5735, 0.6409], ["O", 0.5188, 0.987, 0.4902], ["Al", 0.27, 0.0577, 0.8927], ["O", 0.2415, 0.0496, 0.7781], ["O", 0.0455, 0.0592, 0.8135], ["Al", 0.1993, 0.7377, 0.6365], ["Al", 0.6089, 0.112, 0.5176], ["Al", 0.1237, 0.258, 0.9374], ["O", 0.895, 0.416, 0.4551], ["O", 0.2692, 0.6752, 0.7555], ["Al", 0.7598, 0.8491, 0.8512], ["Al", 0.3945, 0.0156, 0.7692], ["O", 0.9919, 0.0177, 0.5785], ["O", 0.5907, 0.1721, 0.9745], ["O", 0.3434, 0.5811, 0.9416], ["Al", 0.2565, 0.3539, 0.6814], ["O", 0.9607, 0.4367, 0.6207], ["Al", 0.8531, 0.0189, 0.6641], ["Al", 0.116, 0.9516, 0.777], ["O", 0.1291, 0.5637, 0.4689], ["O", 0.7373, 0.8428, 0.9474], ["Al", 0.3038, 0.7582, 0.5383]]}, "structure_after_r2scan": {"lattice_angstrom": [[11.355, 0.0, 0.0], [0.0, 11.355, 0.0], [0.0, 0.0, 32.136]], "sites_fractional": [["Ga", 0.9997, 0.0024, 0.4266], ["In", 0.245, 0.2132, 0.4531], ["Ga", 0.0119, 0.4895, 0.4292], ["In", 0.2078, 0.7199, 0.4431], ["Ga", 0.552, 0.0216, 0.4361], ["In", 0.7507, 0.2699, 0.4485], ["Ga", 0.52, 0.5255, 0.4337], ["In", 0.7441, 0.7347, 0.4583], ["P", 0.1314, 0.352, 0.3973], ["P", 0.4018, 0.1315, 0.4017], ["P", 0.1118, 0.8581, 0.391], ["P", 0.376, 0.6341, 0.3981], ["P", 0.6209, 0.3806, 0.3969], ["P", 0.8794, 0.1419, 0.3969], ["P", 0.635, 0.8641, 0.3995], ["P", 0.8883, 0.6371, 0.4005], ["Ga", 0.0022, 0.2494, 0.3522], ["In", 0.257, 0.0038, 0.3577], ["Ga", 0.9935, 0.7444, 0.3501], ["In", 0.2507, 0.4971, 0.354], ["Ga", 0.5026, 0.2547, 0.3538], ["In", 0.7535, 0.0022, 0.354], ["Ga", 0.5025, 0.7552, 0.3543], ["In", 0.7578, 0.5074, 0.3542], ["P", 0.1144, 0.125, 0.3092], ["P", 0.3856, 0.375, 0.3092], ["P", 0.1144, 0.625, 0.3092], ["P", 0.3856, 0.875, 0.3092], ["P", 0.6144, 0.125, 0.3092], ["P", 0.8856, 0.375, 0.3092], ["P", 0.6144, 0.625, 0.3092], ["P", 0.8856, 0.875, 0.3092], ["Ga", 0.0, 0.0, 0.265], ["In", 0.25, 0.25, 0.265], ["Ga", 0.0, 0.5, 0.265], ["In", 0.25, 0.75, 0.265], ["Ga", 0.5, 0.0, 0.265], ["In", 0.75, 0.25, 0.265], ["Ga", 0.5, 0.5, 0.265], ["In", 0.75, 0.75, 0.265], ["P", 0.1144, 0.375, 0.2208], ["P", 0.3856, 0.125, 0.2208], ["P", 0.1144, 0.875, 0.2208], ["P", 0.3856, 0.625, 0.2208], ["P", 0.6144, 0.375, 0.2208], ["P", 0.8856, 0.125, 0.2208], ["P", 0.6144, 0.875, 0.2208], ["P", 0.8856, 0.625, 0.2208], ["Ga", 0.0, 0.25, 0.1767], ["In", 0.25, 0.0, 0.1767], ["Ga", 0.0, 0.75, 0.1767], ["In", 0.25, 0.5, 0.1767], ["Ga", 0.5, 0.25, 0.1767], ["In", 0.75, 0.0, 0.1767], ["Ga", 0.5, 0.75, 0.1767], ["In", 0.75, 0.5, 0.1767], ["P", 0.1144, 0.125, 0.1325], ["P", 0.3856, 0.375, 0.1325], ["P", 0.1144, 0.625, 0.1325], ["P", 0.3856, 0.875, 0.1325], ["P", 0.6144, 0.125, 0.1325], ["P", 0.8856, 0.375, 0.1325], ["P", 0.6144, 0.625, 0.1325], ["P", 0.8856, 0.875, 0.1325], ["Ga", 0.9997, 0.9971, 0.0898], ["In", 0.2506, 0.2481, 0.0887], ["Ga", 0.9972, 0.5066, 0.0894], ["In", 0.252, 0.7498, 0.0867], ["Ga", 0.4966, 0.9977, 0.0866], ["In", 0.7427, 0.2568, 0.0909], ["Ga", 0.4991, 0.5047, 0.0883], ["In", 0.7465, 0.7522, 0.0838], ["P", 0.1167, 0.3834, 0.0476], ["P", 0.3803, 0.1227, 0.0406], ["P", 0.1163, 0.8805, 0.0427], ["P", 0.3777, 0.6123, 0.0427], ["P", 0.6196, 0.3874, 0.044], ["P", 0.8632, 0.1096, 0.0521], ["P", 0.5944, 0.8703, 0.0359], ["P", 0.8878, 0.621, 0.04], ["Ga", 0.9783, 0.2549, 0.0227], ["In", 0.2503, 0.9923, 0.9929], ["Ga", 0.0233, 0.7352, 0.9992], ["In", 0.2498, 0.4794, 0.9923], ["Ga", 0.4921, 0.2674, 0.0051], ["In", 0.7057, 0.0295, 0.998], ["Ga", 0.4691, 0.7331, 0.9908], ["In", 0.7753, 0.4719, 0.9939], ["Al", 0.983, 0.2433, 0.6409], ["Ga", 0.741, 0.6785, 0.5525], ["O", 0.9121, 0.3657, 0.8116], ["Al", 0.0631, 0.4234, 0.8222], ["O", 0.0982, 0.3381, 0.6753], ["O", 0.2931, 0.4319, 0.6358], ["Al", 0.8059, 0.4155, 0.6495], ["Al", 0.6099, 0.9757, 0.6165], ["O", 0.1853, 0.9048, 0.891], ["Al", 0.3916, 0.2636, 0.7628], ["O", 0.4061, 0.8746, 0.7367], ["O", 0.0973, 0.2628, 0.8076], ["O", 0.8993, 0.5019, 0.6876], ["O", 0.9872, 0.9321, 0.7404], ["O", 0.7328, 0.677, 0.6916], ["O", 0.1145, 0.6057, 0.6517], ["O", 0.413, 0.379, 0.9729], ["O", 0.3215, 0.2164, 0.5816], ["Al", 0.8549, 0.9913, 0.7558], ["Al", 0.626, 0.3495, 0.7183], ["Al", 0.0369, 0.483, 0.6635], ["Al", 0.8954, 0.1927, 0.9482], ["Al", 0.1785, 0.133, 0.8132], ["Al", 0.5927, 0.3981, 0.867], ["Al", 0.2121, 0.7898, 0.8562], ["Al", 0.2541, 0.4914, 0.7567], ["Al", 0.4945, 0.615, 0.5125], ["O", 0.9893, 0.6955, 0.7316], ["Al", 0.5714, 0.4857, 0.5942], ["Al", 0.9516, 0.2198, 0.7983], ["O", 0.5772, 0.9883, 0.5638], ["O", 0.613, 0.8586, 0.8559], ["O", 0.5301, 0.5953, 0.7335], ["O", 0.0393, 0.1808, 0.9759], ["Al", 0.7807, 0.3015, 0.559], ["O", 0.0945, 0.2569, 0.597], ["O", 0.556, 0.2351, 0.8741], ["O", 0.4504, 0.4157, 0.5671], ["Al", 0.0316, 0.3863, 0.5748], ["Al", 0.5582, 0.8735, 0.5271], ["O", 0.4925, 0.469, 0.487], ["O", 0.6672, 0.1138, 0.4632], ["Al", 0.6256, 0.2444, 0.9247], ["O", 0.8688, 0.157, 0.8398], ["O", 0.1664, 0.4464, 0.5554], ["O", 0.4873, 0.0597, 0.6413], ["Ga", 0.8507, 0.6079, 0.7264], ["Ga", 0.1727, 0.141, 0.5689], ["O", 0.598, 0.5914, 0.5554], ["Ga", 0.7885, 0.1996, 0.7173], ["Al", 0.9138, 0.0079, 0.8411], ["O", 0.1418, 0.6415, 0.9758], ["Al", 0.4861, 0.1449, 0.6885], ["O", 0.4642, 0.0262, 0.8139], ["Al", 0.763, 0.7648, 0.6468], ["O", 0.2213, 0.8286, 0.4977], ["Al", 0.4506, 0.3461, 0.5151], ["O", 0.5773, 0.6549, 0.4653], ["O", 0.1547, 0.0579, 0.4407], ["O", 0.8017, 0.5665, 0.7769], ["O", 0.8534, 0.2758, 0.6732], ["O", 0.358, 0.8092, 0.8422], ["O", 0.771, 0.6841, 0.8734], ["O", 0.3659, 0.4911, 0.7958], ["O", 0.8006, 0.564, 0.9371], ["O", 0.9948, 0.5064, 0.8717], ["O", 0.1657, 0.8312, 0.7301], ["Al", 0.4715, 0.4905, 0.936], ["O", 0.437, 0.1269, 0.7401], ["O", 0.4276, 0.0188, 0.8904], ["Al", 0.6054, 0.5895, 0.6873], ["Al", 0.8461, 0.5479, 0.8845], ["O", 0.7739, 0.2288, 0.9135], ["Al", 0.5073, 0.5014, 0.7743], ["O", 0.8692, 0.9127, 0.8801], ["O", 0.607, 0.402, 0.9253], ["O", 0.7373, 0.3245, 0.7554], ["O", 0.8961, 0.1444, 0.7571], ["O", 0.5064, 0.2113, 0.5181], ["Al", 0.4711, 0.906, 0.8525], ["O", 0.1905, 0.1026, 0.5165], ["O", 0.5627, 0.6369, 0.9504], ["O", 0.4471, 0.4573, 0.8783], ["O", 0.9858, 0.0806, 0.6569], ["O", 0.2959, 0.3506, 0.4966], ["Al", 0.8362, 0.4616, 0.5018], ["O", 0.3525, 0.2176, 0.6694], ["O", 0.6767, 0.45, 0.6824], ["Al", 0.3096, 0.7677, 0.7213], ["O", 0.7674, 0.4179, 0.863], ["Al", 0.0754, 0.9837, 0.6244], ["O", 0.8185, 0.6124, 0.5071], ["Al", 0.3458, 0.4092, 0.8413], ["O", 0.7479, 0.1443, 0.5428], ["O", 0.6337, 0.8423, 0.6394], ["O", 0.3374, 0.8179, 0.9655], ["O", 0.7984, 0.6783, 0.6042], ["O", 0.8205, 0.9266, 0.8048], ["O", 0.2349, 0.7486, 0.5848], ["O", 0.1863, 0.664, 0.891], ["Al", 0.8615, 0.2827, 0.873], ["Ga", 0.2976, 0.3766, 0.5843], ["O", 0.3078, 0.4791, 0.7056], ["O", 0.9167, 0.3908, 0.5409], ["O", 0.7072, 0.4004, 0.6013], ["O", 0.9793, 0.9403, 0.4791], ["O", 0.8443, 0.0434, 0.9545], ["O", 0.7623, 0.0275, 0.6199], ["Ga", 0.1328, 0.9686, 0.492], ["O", 0.6982, 0.8084, 0.52], ["Al", 0.0224, 0.8251, 0.7002], ["Al", 0.349, 0.1248, 0.6242], ["Al", 0.357, 0.5552, 0.6615], ["O", 0.1077, 0.5184, 0.7807], ["O", 0.2181, 0.042, 0.6151], ["Al", 0.867, 0.8977, 0.936], ["O", 0.1605, 0.3971, 0.9365], ["O", 0.2548, 0.3085, 0.7448], ["O", 0.2295, 0.1167, 0.9397], ["O", 0.318, 0.7074, 0.669], ["Al", 0.2488, 0.7033, 0.9418], ["O", 0.3234, 0.6045, 0.5144], ["O", 0.1978, 0.4305, 0.8539], ["Al", 0.1135, 0.6806, 0.7669], ["O", 0.6226, 0.2127, 0.6941], ["O", 0.4531, 0.765, 0.5333], ["Al", 0.4365, 0.1431, 0.8518], ["O", 0.7206, 0.3596, 0.51], ["O", 0.4968, 0.3648, 0.7449], ["O", 0.2651, 0.1355, 0.8574], ["O", 0.9831, 0.8197, 0.9545], ["Al", 0.7663, 0.4313, 0.7974], ["O", 0.9918, 0.2467, 0.9032], ["O", 0.7716, 0.0301, 0.7107], ["O", 0.1031, 0.8518, 0.6516], ["O", 0.8627, 0.3132, 0.9845], ["O", 0.3931, 0.2698, 0.8178], ["O", 0.1192, 0.79, 0.8086], ["Al", 0.2225, 0.4892, 0.5046], ["O", 0.6082, 0.4516, 0.8133], ["Al", 0.8532, 0.0829, 0.578], ["O", 0.878, 0.2261, 0.5961], ["Al", 0.1401, 0.5108, 0.8975], ["Al", 0.7018, 0.6877, 0.9294], ["O", 0.8833, 0.8507, 0.6689], ["O", 0.5094, 0.5563, 0.6427], ["O", 0.5201, 0.9759, 0.4899], ["Al", 0.2713, 0.0274, 0.8971], ["O", 0.2372, 0.0306, 0.7765], ["O", 0.0499, 0.0308, 0.815], ["Al", 0.1894, 0.7288, 0.6346], ["Al", 0.6078, 0.1007, 0.5169], ["Al", 0.1252, 0.2423, 0.9357], ["O", 0.8904, 0.4096, 0.4549], ["O", 0.2601, 0.6499, 0.7525], ["Al", 0.7575, 0.8317, 0.8508], ["Al", 0.3907, 0.9963, 0.7667], ["O", 0.995, 0.0124, 0.5785], ["O", 0.5936, 0.1712, 0.971], ["O", 0.3418, 0.578, 0.9432], ["Al", 0.2534, 0.3386, 0.6864], ["O", 0.9555, 0.4229, 0.6211], ["Al", 0.8485, 0.0011, 0.6642], ["Al", 0.116, 0.9236, 0.7744], ["O", 0.1267, 0.556, 0.4679], ["O", 0.734, 0.8264, 0.9465], ["Al", 0.2981, 0.7482, 0.5371]]}, "definitions": "The barrier for holes is the channel's valence edge less the insulator's, and that for electrons is the insulator's conduction edge less the channel's. By our own rule, the glass's valence edge passes over one filled level for every 20 anions, which in oxides usually puts it 0.2 to 0.7 eV under the highest, and with nitrogen can put it further. Its conduction edge passes over up to as many empty levels that are spread over fewer than ten atoms.", "run_times": ["r²SCAN and HSE06 on the channel's crystal in our DFT code (8 atoms): 85 s on 16 vCPUs (Intel Xeon).", "melt, quench and vibrations of the glass with PET-MAD, 6 runs (125 atoms): 2,882 to 3,469 s each on 4 vCPUs (AMD EPYC).", "r²SCAN relaxation of the glass in our DFT code, 6 runs (125 atoms): 82 to 259 s each on 16 vCPUs (AMD EPYC).", "levels of the glass in our DFT code, once with HSE06 and twice with dielectric-dependent PBE0, 6 runs (125 atoms): 186 to 327 s each on 16 vCPUs (AMD EPYC).", "melt and quench of the insulator on the channel with PET-MAD, 10 runs (255 atoms): 590 to 1,757 s each on 16 vCPUs (AMD EPYC, Intel Xeon).", "r²SCAN relaxation of the stack in our DFT code, 10 runs (255 atoms): 200 to 694 s each on 16 vCPUs (AMD EPYC, Intel Xeon)."]}